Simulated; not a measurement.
{"material": "Tl(0001) on BaF₂(110) (fluorite structure)", "family": "metal films on oxides and halides", "design": {"metal": "Tl(0001)", "substrate": "BaF2(110)"}, "interface": "Tl(0001) on BaF₂(110) (fluorite structure)", "metal_structure": "hcp", "model": "A clean film on a clean face, at 0 K. It is strained to a common cell with at least six of its atoms to a layer, and never to a smaller one or a multiple of that, even where the two lattices match, so it usually meets the face at many different sites. The work of adhesion is the work to part them, or twice the metal's surface energy if that is less. The contact angle follows from it by the Young–Dupré equation.", "method": "r²SCAN+rVV10 with PAW, in the DFT code. The learned potential PET-MAD searched for the face's reconstruction and the film's placing, and DFT relaxed the lowest that it found, with the ceramic's lower half held and the film's outer layers rigid. There is no dipole correction. Each material's crystal, the ceramic's surface energy and the metal's were calculated once beforehand, and aren't among this design's timed runs. The crystals are from the DFT code, and a surface energy whose method isn't given above is from the DFT code.", "check_against_measurements": {"summary": "The work of adhesion was compared with published wetting, mostly read at second hand (Harding 1970, Ogino 1973, Li 1992, Gladkikh 2015, and others). Nearly all is of liquid drops, whose works were divided by 0.78, the median ratio of the liquids' measured tensions to the calculated surface energies. On 46 pairs, changes were 0.73 J/m² off, against 0.84 for predicting none, but changes of substrate alone were no better than predicting none, and Fe, Co and Ni on silica came out about 1 J/m² too low. So the least change is supported only for a change of metal. A single contact angle, fitted to all pairs, does better, at 0.60. Pairs that reacted in the laboratory were left out, though some are allowed here, such as Ti on MgO. The angle was not scored, and the height and the barrier are unchecked. Three pairs that were found later, on Y₂O₃ and BaTiO₃, were missed by 0.4 to 0.6 J/m², and leave those figures nearly as they are. Only 16 of the listed crystals were compared, so the rest are unchecked, as are films of Sb, Bi and compounds.", "properties": {"work of adhesion": {"bar": "missed, with an error in a change of 0.73 J/m² where at most 0.45 was allowed, and 73% of signs right where 80% were needed", "least_change_taken_as_resolved": "0.8 J/m²"}}, "failed": {"a work of adhesion's change between two substrates": "an error in a change of 0.68 J/m², against a bar of 0.45 and 0.60 for predicting no change"}}, "work_of_adhesion_J_per_m2": 0.31, "work_to_part_J_per_m2": 0.31, "work_to_part_before_sides_relax_J_per_m2": 0.41, "work_to_part_by_PET_MAD_J_per_m2": 0.21, "given_back_as_sides_relax_J_per_m2": {"film": 0.09, "ceramic": 0.01}, "contact_angle_degrees": 110, "metal_surface_energy_J_per_m2": 0.47, "ceramic_surface_energy_mean_of_both_faces_J_per_m2": 0.6, "first_layer_above_highest_ceramic_atom_angstrom": 2.99, "first_layer_to_nearest_ceramic_atom": {"Tl–F": {"least_angstrom": 2.81, "mean_angstrom": 3.57, "film_atoms": 10, "film_atoms_near_the_least": 3, "near_means_within_angstrom": 0.35}, "Tl–Ba": {"least_angstrom": 3.56, "mean_angstrom": 4.01, "film_atoms": 10, "film_atoms_near_the_least": 4, "near_means_within_angstrom": 0.35}}, "in_the_top_angstrom_of_a_cell_of_the_bare_face": "2 F and 1 Ba", "area_angstrom2": 107.4, "film_principal_strains": [0.0196, -0.001], "angle_as_laid_between_film_shortest_in_plane_bond_and_face_shortest_repeat_degrees": 0.0, "k_mesh": [4, 2, 1], "electron_barrier_with_HSE06_edges_eV": 3.25, "ceramic_HSE06_gap_on_its_mesh_eV": 8.86, "barrier_range_over_the_middle_atoms_eV": 0.45, "barrier_definition": "The bulk's HSE06 conduction edge, lined up on the electrostatic potential at the slab's middle atoms, less the slab's r²SCAN+rVV10 Fermi level. The range is the span of those atoms' line-ups. That span is between single sites of a thin, relaxed slab, and isn't the mean's error. In 173 test designs the innermost atoms alone moved the mean by at most about 0.25 eV.", "structure_relaxed_by_PET_MAD": {"cell_angstrom": [[0.0, 6.162, 0.0], [-17.427, 0.0, 0.0], [0.0, 0.0, 28.944]], "elements": ["F", "F", "F", "F", "Ba", "Ba", "Ba", "Ba", "F", "F", "F", "F", "F", "F", "F", "F", "Ba", "Ba", "Ba", "Ba", "F", "F", "F", "F", "F", "F", "F", "F", "Ba", "Ba", "Ba", "Ba", "F", "F", "F", "F", "F", "F", "F", "F", "Ba", "Ba", "Ba", "Ba", "F", "F", "F", "F", "Tl", "Tl", "Tl", "Tl", "Tl", "Tl", "Tl", "Tl", "Tl", "Tl", "Tl", "Tl", "Tl", "Tl", "Tl", "Tl", "Tl", "Tl", "Tl", "Tl", "Tl", "Tl", "Tl", "Tl", "Tl", "Tl", "Tl", "Tl", "Tl", "Tl", "Tl", "Tl", "Tl", "Tl", "Tl", "Tl", "Tl", "Tl", "Tl", "Tl"], "positions_angstrom": [[-10.891, 1.425, 5.513], [-6.535, 1.425, 5.513], [-2.178, 1.425, 5.513], [-15.248, 1.425, 5.513], [-13.071, 0.0, 5.547], [-8.714, 0.0, 5.547], [-4.357, 0.0, 5.547], [-0.001, 0.0, 5.547], [-10.89, 4.732, 5.5], [-6.533, 4.732, 5.5], [-2.176, 4.732, 5.5], [-15.247, 4.732, 5.5], [-13.07, 4.621, 7.596], [-8.714, 4.621, 7.596], [-4.357, 4.621, 7.596], [0.0, 4.621, 7.596], [-10.892, 3.081, 7.596], [-6.535, 3.081, 7.596], [-2.178, 3.081, 7.596], [-15.249, 3.081, 7.596], [-13.07, 1.54, 7.596], [-8.714, 1.54, 7.596], [-4.357, 1.54, 7.596], [0.0, 1.54, 7.596], [-10.868, 1.54, 9.832], [-6.529, 1.544, 9.828], [-2.185, 1.544, 9.828], [-15.272, 1.539, 9.832], [-13.071, -0.004, 9.859], [-8.718, 0.001, 9.834], [-4.358, 0.004, 9.818], [0.007, -0.0, 9.836], [-10.867, 4.619, 9.834], [-6.525, 4.624, 9.825], [-2.185, 4.624, 9.826], [-15.27, 4.618, 9.835], [-13.07, 4.52, 11.956], [-8.678, 4.601, 12.052], [-4.356, 4.604, 12.036], [-0.035, 4.598, 12.053], [-10.913, 3.079, 11.886], [-6.534, 3.089, 11.87], [-2.178, 3.088, 11.872], [-15.227, 3.077, 11.885], [-13.066, 1.631, 11.94], [-8.673, 1.572, 12.051], [-4.355, 1.57, 12.03], [-17.463, 1.572, 12.051], [-13.08, 9.45, 15.233], [-11.392, 6.339, 15.155], [-16.637, 9.334, 15.425], [-14.78, 6.342, 15.168], [-20.078, 9.212, 15.513], [-18.037, 6.206, 14.278], [-23.504, 9.22, 15.515], [-21.79, 6.192, 14.271], [-26.952, 9.33, 15.426], [-25.552, 6.207, 14.27], [-13.084, 5.216, 17.972], [-11.374, 8.271, 18.007], [-16.604, 5.26, 17.914], [-14.792, 8.276, 18.01], [-20.062, 5.297, 17.802], [-18.28, 8.196, 18.021], [-23.543, 5.301, 17.806], [-21.796, 8.206, 18.066], [-26.998, 5.263, 17.912], [-25.313, 8.201, 18.023], [-13.074, 9.346, 20.685], [-11.332, 6.265, 20.685], [-16.56, 9.346, 20.685], [-14.817, 6.265, 20.685], [-20.045, 9.346, 20.685], [-18.303, 6.265, 20.685], [-23.531, 9.346, 20.685], [-21.788, 6.265, 20.685], [-27.016, 9.346, 20.685], [-25.274, 6.265, 20.685], [-13.074, 5.238, 23.444], [-11.332, 8.319, 23.444], [-16.56, 5.238, 23.444], [-14.817, 8.319, 23.444], [-20.045, 5.238, 23.444], [-18.303, 8.319, 23.444], [-23.531, 5.238, 23.444], [-21.788, 8.319, 23.444], [-27.016, 5.238, 23.444], [-25.274, 8.319, 23.444]]}, "structure_relaxed_by_DFT": {"cell_angstrom": [[0.0, 6.162, 0.0], [-17.427, 0.0, 0.0], [0.0, 0.0, 28.944]], "elements": ["F", "F", "F", "F", "Ba", "Ba", "Ba", "Ba", "F", "F", "F", "F", "F", "F", "F", "F", "Ba", "Ba", "Ba", "Ba", "F", "F", "F", "F", "F", "F", "F", "F", "Ba", "Ba", "Ba", "Ba", "F", "F", "F", "F", "F", "F", "F", "F", "Ba", "Ba", "Ba", "Ba", "F", "F", "F", "F", "Tl", "Tl", "Tl", "Tl", "Tl", "Tl", "Tl", "Tl", "Tl", "Tl", "Tl", "Tl", "Tl", "Tl", "Tl", "Tl", "Tl", "Tl", "Tl", "Tl", "Tl", "Tl", "Tl", "Tl", "Tl", "Tl", "Tl", "Tl", "Tl", "Tl", "Tl", "Tl", "Tl", "Tl", "Tl", "Tl", "Tl", "Tl", "Tl", "Tl"], "positions_angstrom": [[-10.891, 1.425, 5.513], [-6.535, 1.425, 5.513], [-2.178, 1.425, 5.513], [-15.248, 1.425, 5.513], [-13.071, 0.0, 5.547], [-8.714, 0.0, 5.547], [-4.357, 0.0, 5.547], [-0.001, 0.0, 5.547], [-10.89, 4.732, 5.5], [-6.533, 4.732, 5.5], [-2.176, 4.732, 5.5], [-15.247, 4.732, 5.5], [-13.07, 4.621, 7.596], [-8.714, 4.621, 7.596], [-4.357, 4.621, 7.596], [0.0, 4.621, 7.596], [-10.892, 3.081, 7.596], [-6.535, 3.081, 7.596], [-2.178, 3.081, 7.596], [-15.249, 3.081, 7.596], [-13.07, 1.54, 7.596], [-8.714, 1.54, 7.596], [-4.357, 1.54, 7.596], [0.0, 1.54, 7.596], [-10.879, 1.544, 9.803], [-6.528, 1.541, 9.796], [-2.186, 1.541, 9.796], [-15.261, 1.544, 9.803], [-13.071, 0.002, 9.858], [-8.719, 0.001, 9.846], [-4.357, 0.002, 9.826], [0.005, 0.002, 9.847], [-10.879, 4.621, 9.802], [-6.528, 4.626, 9.795], [-2.187, 4.625, 9.795], [-15.261, 4.621, 9.802], [-13.07, 4.531, 11.901], [-8.694, 4.571, 11.956], [-4.357, 4.591, 11.969], [-0.02, 4.569, 11.954], [-10.905, 3.083, 11.874], [-6.548, 3.085, 11.855], [-2.165, 3.085, 11.855], [-15.237, 3.083, 11.873], [-13.071, 1.634, 11.903], [-8.692, 1.596, 11.954], [-4.357, 1.583, 11.958], [-17.449, 1.598, 11.952], [-13.075, 9.276, 15.146], [-11.368, 6.198, 14.956], [-16.676, 9.272, 15.251], [-14.79, 6.199, 14.959], [-20.103, 9.272, 15.377], [-18.174, 6.19, 14.473], [-23.478, 9.272, 15.378], [-21.791, 6.185, 14.296], [-26.902, 9.273, 15.255], [-25.413, 6.191, 14.458], [-13.079, 5.188, 17.751], [-11.333, 8.22, 17.776], [-16.592, 5.22, 17.718], [-14.821, 8.22, 17.776], [-20.058, 5.278, 17.662], [-18.307, 8.174, 17.802], [-23.528, 5.279, 17.662], [-21.791, 8.18, 17.84], [-26.993, 5.222, 17.717], [-25.274, 8.174, 17.803], [-13.077, 9.386, 20.326], [-11.334, 6.305, 20.326], [-16.563, 9.386, 20.326], [-14.82, 6.305, 20.326], [-20.048, 9.386, 20.326], [-18.305, 6.305, 20.326], [-23.534, 9.386, 20.326], [-21.791, 6.305, 20.326], [-27.019, 9.386, 20.326], [-25.276, 6.305, 20.326], [-13.077, 5.278, 23.084], [-11.334, 8.359, 23.084], [-16.563, 5.278, 23.084], [-14.82, 8.359, 23.084], [-20.048, 5.278, 23.084], [-18.305, 8.359, 23.084], [-23.534, 5.278, 23.084], [-21.791, 8.359, 23.084], [-27.019, 5.278, 23.084], [-25.276, 8.359, 23.084]]}, "run_times": ["search of a film's placings with PET-MAD (88 atoms): 51 s on 16 vCPUs (AMD EPYC).", "r²SCAN+rVV10 relaxation of a slab, 5 runs (40 to 88 atoms): 35 to 257 s each on 16 vCPUs (AMD EPYC, Intel Xeon).", "r²SCAN+rVV10 relaxation of a joined cell (88 atoms): 221 s on 16 vCPUs (AMD EPYC).", "r²SCAN+rVV10 relaxation of a bare slab, 2 runs (48 atoms): 68 to 119 s each on 16 vCPUs (AMD EPYC, Intel Xeon).", "r²SCAN+rVV10 relaxation of a bare film in the DFT code, 2 runs (40 atoms): 71 to 204 s each on 16 vCPUs (AMD EPYC).", "r²SCAN+rVV10 single point of a crystal (3 atoms): 3 s on 16 vCPUs (AMD EPYC).", "HSE06 single point of a crystal (3 atoms): 5 s on 16 vCPUs (AMD EPYC).", "r²SCAN+rVV10 single point of a joined cell (88 atoms): 49 s on 16 vCPUs (AMD EPYC)."]}